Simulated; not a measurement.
{"formula": "KCd2AlF8", "space_group": "P2/m", "property": "effective masses", "method": {"name": "r²SCAN without spin–orbit coupling or phonons, as the bare bands' conductivity masses, averaged over each edge's carriers at 300 K", "program": "The DFT code and BoltzTraP2 26.3.1", "known_error": "We have no test on bands as narrow as its holes', whose masses depend strongly on the functional, and whose real carriers often hop as small polarons, while in our tests the electrons' masses of 12 semiconductors were 8% off HSE06's."}, "notes": ["A carrier's mass is the harmonic mean over directions.", "The distance to the next band is the least at one k-point, among the states within 0.1 eV of the edge.", "Values are capped at 50 mₑ. A heavier mass is only rough, and the interpolation's noise can make it far too light.", "Coordinates of k are in the reciprocal axes of the conventional cell.", "The remaining notes are on the crystal's structure and ground state.", "The gap of a halide in r²SCAN is typically 25 to 35% too narrow, by our tests."], "values": {"electron_mass_mₑ": 0.56, "electron_masses_by_direction_mₑ": {"along b": 0.52, "at 3° from [101]": 0.56, "at 3° from [10−1]": 0.62}, "electron_density_of_states_mass_mₑ": 0.56, "effective_density_of_conduction_states_at_300_K_per_cm3": 1e+19, "conduction_bottom_at": "Γ", "distance_to_the_next_conduction_band_eV": 2.85, "hole_mass_mₑ": 3.2, "hole_masses_by_direction_mₑ": {"at 22° from [10−1]": 1.2, "at 22° from [101]": 9.1, "along b": "over 50"}, "hole_density_of_states_mass_mₑ": 6.2, "effective_density_of_valence_states_at_300_K_per_cm3": 3.9e+20, "valence_top_at": "zone-boundary point k = (0, 0.5, 0)", "distance_to_the_next_valence_band_eV": 0.37}, "structure": {"cell": {"a": 4.921, "b": 7.038, "c": 4.896, "beta": 91.15}, "sites": [["K", "1a", 0, 0, 0], ["Cd", "2l", 0.5, 0.259, 0.5], ["Al", "1b", 0, 0.5, 0], ["F", "2m", 0.2675, 0, 0.5921], ["F", "2n", 0.248, 0.5, 0.712], ["F", "4o", 0.2017, 0.3187, 0.1642]], "relaxed_in": "r²SCAN", "starting_structure": "a calculated one from the Alexandria database"}, "ground_state": {"method": "r²SCAN", "program": "dft", "energy_above_hull_meV_per_atom": 84, "magnetic_order": "none"}, "notes_on_the_results": {"notes": ["Holes, whose edge lies at the zone-boundary point k = (0, 0.5, 0): 1.20 mₑ at 22° from [10−1], 9.06 at 22° from [101] and 270 along b, with a harmonic mean of 3.17. Their density-of-states mass, with all bands and valleys, is 6.22 mₑ. At the edge's own wavevector, the next band lies 0.73 eV lower. Among the states within 0.1 eV of the edge, that vertical distance falls to about 0.37 eV."]}, "run_times": {"this_property": ["r²SCAN single point with band energies, 5 runs (12 atoms, 60 k-points): from 3 s (bands at 96 k-points) to 19 s (bands at 320 k-points) on 16 vCPUs, summing to 52 s.", "BoltzTraP2, band interpolation and Boltzmann transport (12 atoms, 3 bands, 594 irreducible k-points): 7 s on 4 vCPUs (AMD EPYC).", "Together these used 14 vCPU-minutes."]}}